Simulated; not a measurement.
{"formula": "BiSb", "space_group": "R3m", "property": "one free layer's structure and bands, and the energy to peel it off the crystal", "method": {"name": "r²SCAN+rVV10", "program": "dft", "known_error": "In our tests its exfoliation energies lay within the wide scatter of measurements for three crystals and 35% under the one measurement for a fourth, the gaps of 11 monolayers were on average a fifth narrower than tunnelling spectra give on a substrate (which itself narrows them), and the ionisation energies of three dichalcogenides were within 0.15 eV of the usual values on a substrate, so that with the narrow gaps their affinities came out 0.4 to 0.6 eV too large, while wide-gap BN's ionisation energy was 1.5 eV too small."}, "notes": ["Energies are for each Å² that the layer has in the crystal.", "A layer's two faces differ, and the crystal's layers all point one way, so the free layer's energy includes that of the field across it, which the crystal lacks.", "The layer is polar, so its ionisation energies and affinities are for its lower face and then its upper one, by the heights in its structure.", "The layer's values leave out spin–orbit coupling, which can narrow a gap by up to about 1 eV, and move its edges, where they have Bi or Sb states.", "The layer was relaxed with about 14 Å of vacuum between its images, keeping its symmetry, and wasn't tested for distortions or unstable vibrations. Its cell is converged to about 0.3% by its stress, with any steps made between relaxations in fixed cells.", "The space group and the ground state are the bulk crystal's, as are the sizes of the errors in the later notes, though their warnings about the method hold for the layer too."], "caution": "Some of these results are doubtful; see the notes after them.", "structure": {"free_layer": {"layer_group_in_its_standard_setting": "p3m1", "cell": {"a": 4.175, "b": 4.175, "gamma": 120.0}, "columns": ["element", "x", "y", "height_Å"], "atoms": [["Bi", 0.0, 0.0, -0.836], ["Sb", 0.3333, 0.6667, 0.836]], "relaxed_in": "r²SCAN+rVV10"}, "bulk_crystal": {"cell": {"a": 4.436, "c": 11.683}, "sites": [["Bi", "3a", 0, 0, 0], ["Sb", "3a", 0, 0, 0.4667]], "relaxed_in": "r²SCAN+rVV10", "starting_structure": "a calculated one from the Materials Project"}}, "values": {"exfoliation_energy_meV_per_Å2": 27.4, "exfoliation_energy_meV_per_atom": 234, "exfoliation_energy_without_relaxing_the_layer_meV_per_Å2": 35.3, "layer_band_gap_eV": 1.27, "layer_gap_is_direct": null, "layer_least_direct_gap_eV": 1.37, "layer_least_direct_gap_at": "Γ", "layer_ionisation_energy_eV": [4.35, 4.97], "layer_electron_affinity_eV": [3.07, 3.7], "layer_step_in_vacuum_level_eV": 0.63, "layer_magnetic_order": "none", "layer_thickness_between_outermost_nuclei_Å": 1.67, "layer_strain_when_freed_percent": -5.9, "layer_spacing_in_the_crystal_Å": 3.89, "shortest_contact_between_layers_Å": 3.47}, "ground_state": {"method": "r²SCAN+rVV10", "program": "dft", "energy_above_hull_meV_per_atom": 0, "magnetic_order": "none"}, "notes_on_the_results": {"notes": ["The layer's gap comes out indirect, with its valence top at Γ and its conduction bottom at a point 0.6 of the way from Γ to M, but by under 0.1 eV, too little for the method to settle.", "The layer's gap in HSE06 isn't given, since that is set up only for a layer with a gap of its own whose two faces' vacuum levels differ by under 0.5 eV.", "In the DFT code's r²SCAN+rVV10, with no dipole correction, the layer's gap is 0.63 eV with spin–orbit coupling and 1.27 eV without. Without the dipole correction, the field of the layer's images can move both these results, so neither can be set against the 1.27 eV that it has with that correction.", "The gap with spin–orbit coupling isn't given as a value, since its run lacks a dipole correction.", "The shortest contact between the crystal's layers is Bi–Sb, which may be partly a chemical bond, unlike those in the van der Waals crystals of our tests.", "The remaining notes are on the crystal's structure and ground state.", "The ground state's bands, in r²SCAN+rVV10, touch or overlap only slightly, and that functional can close a real gap."]}, "run_times": {"this_property": ["r²SCAN+rVV10 single point, 9 runs (2 atoms): from 5 s (36 k-points, cell with vacuum) to 29 s (2,873 k-points) on 4 vCPUs (AMD EPYC), summing to 2.5 min.", "r²SCAN+rVV10 single point (2 atoms, 2,873 k-points): 16 s on 16 vCPUs (AMD EPYC).", "r²SCAN+rVV10 relaxation in a fixed cell, 5 runs (2 atoms, 169 k-points, cell with vacuum, 4 steps): 11 to 15 s each on 4 vCPUs (AMD EPYC), summing to 65 s.", "r²SCAN+rVV10 single point with band energies, 4 runs (2 atoms, 36 k-points, cell with vacuum): from 10 s (bands at 32 k-points) to 14 s (bands at 31 k-points) on 4 vCPUs (AMD EPYC), summing to 51 s.", "r²SCAN+rVV10+SOC single point with band energies (2 atoms, 36 k-points, bands at 11 k-points, cell with vacuum): 13 s on 4 vCPUs (AMD EPYC).", "r²SCAN+rVV10+SOC single point with band energies (2 atoms, 36 k-points, with a search for the band edges over many further k-points, cell with vacuum): 10 s on 16 vCPUs (AMD EPYC).", "Together these used 26 vCPU-minutes."]}}